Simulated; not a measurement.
{"formula": "Ti3O3N2", "space_group": "Cmcm", "property": "Seebeck coefficient against doping and temperature", "of": {"carriers": "holes"}, "method": {"name": "Boltzmann equation at a constant relaxation time, on HSE06's bands with spin–orbit coupling, as our own script fitted them to its levels and r²SCAN's", "program": "The DFT code and BoltzTraP2 26.3.1", "known_error": "In our only tests with gaps over 1 eV in r²SCAN, on three oxides and TiCoSb, whose gaps reach 2.2 eV, it fell short of all 14 measured coefficients, typically by a third. Our checks add no k-points between the lines that a note describes, so a value can occasionally be off by several times what they show, above all where many bands cross near an edge, as in a supercell."}, "notes": ["Each mass is that of one parabolic band with as many holes and the same conductivity or Seebeck coefficient.", "The values without an axis are for grains of all orientations side by side.", "While one sign of carrier conducts, the coefficient depends on how the relaxation time changes with energy, and not on its length. The second set of values has scattering in proportion to the density of states, which in doped crystals missed measurements by more, nearly always falling short, and sometimes had the wrong sign.", "Doping only moves the Fermi level in the static crystal's bands, which is crude at 10²¹ per cm³. Phonon drag and polarons are left out, and whether the crystal can be so doped or so heated isn't calculated.", "The remaining notes are on the crystal's structure and ground state.", "The gap in r²SCAN is typically 20 to 30% too narrow, by our tests."], "caution": "Some of these results are doubtful; see the notes after them.", "values": {"net_doping_per_cm3": [1e+18, 1e+19, 1e+20, 1e+21], "seebeck_coefficient_microvolt_per_K": {"300 K": [475, 280, 111, 41], "600 K": [571, 374, 189, 77], "900 K": [640, 443, 254, 120]}, "seebeck_coefficient_with_scattering_by_density_of_states_microvolt_per_K": {"300 K": [424, 231, 70, 6], "600 K": [509, 312, 127, 8], "900 K": [563, 365, 174, 25]}, "seebeck_coefficient_by_axis_microvolt_per_K": {"a": {"300 K": [472, 277, 107, 24], "600 K": [561, 364, 177, 67], "900 K": [630, 432, 244, 133]}, "b": {"300 K": [483, 288, 122, 50], "600 K": [590, 393, 209, 83], "900 K": [658, 460, 269, 113]}, "c": {"300 K": [474, 280, 110, null], "600 K": [570, 373, 188, 79], "900 K": [638, 441, 252, 114]}}, "conductivity_over_relaxation_time_1e18_per_ohm_m_s": {"300 K": [0.032, 0.31, 2.9, 18], "600 K": [0.027, 0.27, 2.6, 17], "900 K": [0.023, 0.23, 2.2, 16]}, "conductivity_over_relaxation_time_by_axis_1e18_per_ohm_m_s": {"a": {"300 K": [0.037, 0.36, 3.3, 15], "600 K": [0.03, 0.3, 2.8, 15], "900 K": [0.024, 0.24, 2.2, 14]}, "b": {"300 K": [0.02, 0.2, 1.9, 18], "600 K": [0.019, 0.19, 1.9, 16], "900 K": [0.017, 0.17, 1.7, 14]}, "c": {"300 K": [0.038, 0.38, 3.5, 22], "600 K": [0.033, 0.33, 3.1, 21], "900 K": [0.028, 0.27, 2.6, 19]}}, "fermi_level_below_the_valence_band_top_eV": {"300 K": [-0.08, -0.01, 0.08, 0.3], "600 K": [-0.22, -0.09, 0.05, 0.29], "900 K": [-0.38, -0.2, -0.01, 0.25]}, "conductivity_mass_in_electron_masses": {"300 K": [0.89, 0.9, 0.97, 1.5], "600 K": [1.0, 1.0, 1.1, 1.6], "900 K": [1.2, 1.2, 1.3, 1.8]}, "seebeck_mass_in_electron_masses": {"300 K": [0.87, 0.87, 0.88, 1.4], "600 K": [0.91, 0.92, 0.94, 1.3], "900 K": [1.0, 1.0, 1.1, 1.5]}, "highest_power_factor_over_relaxation_time_1e10_W_per_m_K2_s": {"300 K": 3.7, "600 K": 10, "900 K": 23}, "doping_at_that_power_factor_per_cm3": {"300 K": 6e+19, "600 K": 1e+21, "900 K": 1e+21}, "seebeck_coefficient_at_that_power_factor_microvolt_per_K": {"300 K": 140, "600 K": 77, "900 K": 120}, "with_a_coefficient_of_at_least_100_microvolt_per_K": {"highest_power_factor_over_relaxation_time_1e10_W_per_m_K2_s": {"600 K": 9.8}, "doping_at_that_power_factor_per_cm3": {"600 K": 3e+20}, "seebeck_coefficient_at_that_power_factor_microvolt_per_K": {"600 K": 130}}, "gap_of_these_bands_eV": 2.73}, "structure": {"cell": {"a": 3.814, "b": 9.749, "c": 9.833}, "sites": [["Ti", "4c", 0, 0.1992, 0.25], ["Ti", "8f", 0, 0.1433, 0.5528], ["O", "4c", 0, 0.7511, 0.25], ["O", "8f", 0, 0.0449, 0.118], ["N", "8f", 0, 0.3071, 0.0772]], "relaxed_in": "r²SCAN", "starting_structure": "a calculated one from the Materials Project"}, "ground_state": {"method": "r²SCAN", "program": "dft", "energy_above_hull_meV_per_atom": 14, "magnetic_order": "none"}, "notes_on_the_results": {"notes": ["The bands are r²SCAN's, corrected by a fit to HSE06's own levels at 41 k-points. Near the edges the fit misses a point that is left out of it by about 4 meV, on average.", "The bands have a gap of 2.73 eV, against a gap of 1.86 eV in r²SCAN with spin–orbit coupling.", "Within 0.3 eV of their top, the valence bands have maxima at Γ (one valley).", "The sums count the calculated bands' states within 1.2 eV of the band edges, with BoltzTraP2's limit on the Fermi function's argument (fd._FD_XMAX) set to 60. For the second set, our script finds the mean squared velocity at each energy in bins of 0.005 meV, on up to eight randomly shifted k-meshes.", "BoltzTraP2 interpolated the bands from 384 k-points that symmetry leaves distinct, and misses further points near the edges by about 1 meV. The crystal's lattice planes lie up to 9.8 Å apart, so each k-point near a band edge was put on a line of 12 across the zone, at right angles to those planes. As a check, the sums were repeated with lines of half as many, and with a Fourier series that is smoother from one line to the next, each time with other random shifts. That changes the given tables of Seebeck coefficients and conductivities by 5% or less, with a coefficient's size taken as at least 86 μV/K and at most 500. Any that it changes by over 5%, or doesn't give, is null, as is an axis's coefficient wherever its conductivity is. So is any mass or power factor that rests on one, or itself changes by over 10%, or whose best doping isn't settled.", "The highest power factor is sought among the dopings of 10¹⁷ to 10²¹ per cm³ that give the coefficient the carriers' own sign, and leave the Fermi level within 0.5 eV of the gap. At 600 and 900 K it is still rising at one of those limits. At 600 K its coefficient is under 100 μV/K in size, so the carriers' own conduction of heat would leave a poor thermoelectric."]}, "run_times": {"this_property": ["r²SCAN+SOC single point with band energies, 8 runs (16 atoms, 48 k-points): from 10 s (bands at 7 k-points) to 46 s (bands at 83 k-points) on 16 vCPUs, summing to 3.1 min.", "Gaussian-process model of a hybrid's correction to the bands, 3 runs: 2 s each on 4 vCPUs (AMD EPYC), summing to 6 s.", "HSE06+SOC single point with band energies, 2 runs (16 atoms, 24 k-points, light settings): 1.7 min (bands at 12 k-points) and 2.2 min (bands at 18 k-points) on 16 vCPUs (AMD EPYC).", "BoltzTraP2, band interpolation and Boltzmann transport, 3 runs (16 atoms, 12 bands): from 21 s (248 irreducible k-points) to 23 s (384 irreducible k-points) on 4 vCPUs (AMD EPYC), summing to 67 s.", "BoltzTraP2, band interpolation and search for valleys (16 atoms, 12 bands, 143 irreducible k-points): 3 s on 4 vCPUs (AMD EPYC).", "Together these used 1.9 vCPU-hours."]}}